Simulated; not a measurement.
{"formula": "Ti3Rh2Au", "space_group": "P4/mmm", "property": "electric field gradients and quadrupole couplings", "method": {"name": "r²SCAN", "program": "dft", "known_error": "These runs use the DFT code's usual PAW data, as the ground state did."}, "notes": ["The gradients are for atoms at rest. Vzz is the tensor's principal value of largest size. A coupling is the size of eQVzz/h, for the isotope's tabulated quadrupole moment Q (Stone, IAEA, INDC(NDS)-0833, 2021). A site's number counts its element's sites in the structure's order.", "Spin–orbit coupling is left out, which can move the gradients at and beside Au. In our tests it moved some heavy elements' by next to nothing, and Bi's in Bi₂Se₃ by over half.", "The gradients are those of the magnetic state, whose order, uneven filling of the orbitals or slight distortion can give a site a gradient or an asymmetry that the structure's symmetry forbids. Where it makes a site's atoms differ, the largest is given. An NQR line leaves out the hyperfine field of that order, which would split it.", "The remaining notes are on the crystal's structure and ground state.", "r²SCAN can give a metal moments that are too large, or that the real one lacks, and can choose the wrong order."], "caution": "Some of these results are doubtful; see the notes after them.", "structure": {"cell": {"a": 2.953, "c": 10.683}, "sites": [["Ti", "1a", 0, 0, 0], ["Ti", "2g", 0, 0, 0.3162], ["Rh", "2h", 0.5, 0.5, 0.149], ["Au", "1d", 0.5, 0.5, 0.5]], "relaxed_in": "r²SCAN", "starting_structure": "a calculated one from the Alexandria database"}, "values": {"sites": {"Ti1": {"Vzz_1e21_V_per_m2": 0.31, "asymmetry": 0.0, "isotope": "49Ti", "quadrupole_coupling_size_MHz": 1.83, "highest_NQR_line_MHz": 0.392}, "Ti2": {"Vzz_1e21_V_per_m2": 1.25, "asymmetry": 0.0, "isotope": "49Ti", "quadrupole_coupling_size_MHz": 7.47, "highest_NQR_line_MHz": 1.6}, "Rh": {"Vzz_1e21_V_per_m2": 2.28, "asymmetry": 0.0}, "Au": {"Vzz_1e21_V_per_m2": -4.86, "asymmetry": 0.0, "Vzz_axis": "along c", "isotope": "197Au", "quadrupole_coupling_size_MHz": 64.2, "highest_NQR_line_MHz": 32.1}}}, "ground_state": {"method": "r²SCAN", "program": "dft", "energy_above_hull_meV_per_atom": 32, "magnetic_order": "ferromagnetic"}, "notes_on_the_results": {"notes": ["At Au, a coarser mesh of k-points changes the gradient by 6%.", "By Löwdin's projections in the DFT code, Au's d orbitals hold 9.59 electrons, and dxy + dx²−y² − (dxz + dyz)/2 − dz² is +0.04, with z along the axis of Vzz. These counts move charge from anions to cations, so they compare only between sites with like neighbours, and to about 0.03 electron. A positive imbalance makes Vzz more positive, but uneven p orbitals, which aren't counted, often outweigh it.", "The gradient at Au is less sure than the known error says. Those of linear gold(I) were 11 to 38% too small, and those of square-planar gold(III) up to 1.9 mm/s off, most of all where the measured one is near zero.", "At Ti1, Ti2 and Rh, a coarser mesh of k-points may change the gradient by up to a quarter, or by 0.04 × 10²¹ V/m² where it is small."]}, "run_times": {"this_property": ["r²SCAN single point with electric field gradients (6 atoms, 4,232 k-points, spin-polarised): 1.9 min on 4 vCPUs (Intel Xeon).", "r²SCAN single point with electric field gradients on a coarser k-mesh as a check (6 atoms, 1,936 k-points, spin-polarised): 2.9 min on 4 vCPUs (Intel Xeon).", "r²SCAN single point (6 atoms, 1,152 k-points, spin-polarised): 67 s on 4 vCPUs (AMD EPYC).", "Together these used 24 vCPU-minutes."]}}